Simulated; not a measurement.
{"formula": "CaMnO2", "space_group": "Pmmn", "property": "band gap and magnetic moments under pressure", "method": {"name": "r²SCAN+U (U = 1.7 eV on Mn), from cells of slightly less and more volume with the shape and atoms relaxed, at 0 K", "program": "dft", "known_error": "In our tests of r²SCAN on nine mostly stiff crystals without moments, the gap's dE/d ln V was on average 1.0 eV from the measured one and its dE/dP 7 meV per GPa, though a soft crystal's error per GPa can be many times that, and those tests say nothing of a magnet's slopes."}, "notes": ["The remaining notes are on the crystal's structure and ground state.", "In our tests on oxides of divalent Mn or Ni, the gap in r²SCAN with a U was mostly too narrow, by up to 1.8 eV.", "r²SCAN+U can choose the wrong magnetic order, or give one to a crystal that really has none."], "structure": {"origin_choice": 2, "cell": {"a": 3.247, "b": 4.674, "c": 6.484}, "sites": [["Ca", "2a", 0.25, 0.25, 0.1342], ["Mn", "2a", 0.25, 0.25, 0.6211], ["O", "2b", 0.25, 0.75, 0.1346], ["O", "2b", 0.25, 0.75, 0.6089]], "relaxed_in": "r²SCAN+U (U = 1.7 eV on Mn)", "starting_structure": "a calculated one from the Materials Project"}, "values": {"gap_slope_with_pressure_meV_per_GPa": 27.4, "gap_slope_with_log_volume_eV": -3.7, "least_direct_gap_slope_with_log_volume_eV": -3.55, "log_moment_slope_with_log_volume": 0.1, "hydrostatic_bulk_modulus_GPa": 135}, "ground_state": {"method": "r²SCAN+U", "program": "dft", "energy_above_hull_meV_per_atom": 19, "band_gap_eV": 2.96, "magnetic_order": "antiferromagnetic"}, "notes_on_the_results": {"notes": ["With 2% less and more volume (steps of 0.02 in ln V), and the shape and atoms relaxed, in the same magnetic order, the pressure changes by +2.82 and −2.59 GPa, which is a bulk modulus of 135 GPa. Each 1% of volume changes a by 0.31%, b by 0.37% and c by 0.32%.", "The r²SCAN+U gap changes by +75 meV when squeezed and by −73 meV when stretched, so dE/d ln V is −3.70 eV and dE/dP is 27.4 meV per GPa.", "The least direct gap changes by +72 meV when squeezed and by −70 meV when stretched, so its dE/d ln V is −3.55 eV and its dE/dP is 26.3 meV per GPa.", "The integral of the spin density's size, which is 1.20 μB per atom, changes by −0.21% when squeezed and by +0.20% when stretched, so d ln m/d ln V is 0.10."]}, "run_times": {"this_property": ["r²SCAN+U relaxation in a fixed cell, 7 runs (16 atoms, 180 k-points, spin-polarised): from 17 s (1 step) to 30 s (3 steps) on 16 vCPUs (AMD EPYC), summing to 2.8 min.", "r²SCAN+U single point with band energies, 3 runs (16 atoms, 180 k-points, spin-polarised): from 13 s to 31 s (both of those: bands at 67 k-points) on 16 vCPUs, summing to 65 s.", "Together these used 61 vCPU-minutes."]}}